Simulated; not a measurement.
{"formula": "Bi4Ge3O12", "space_group": "I-43d", "property": "point defect", "of": {"defect": "Ge on Bi's site"}, "method": {"name": "DD-RSH-CAM supercell at one k-point, with the atoms held where r²SCAN left them after a search in PBEsol, and corrected for its size", "program": "VASP 6.6.1, with our DFT code for the band gap and the permittivities, and pydefect 0.10.1 for the correction", "known_error": "This sort of defect wasn't checked systematically, but donors' levels deeper than 0.1 eV were 0.4 eV from measured ones on average, and anion vacancies' 0.2 eV."}, "notes": ["In our tests on nine oxides of Zn, Cd or main-group metals, DD-RSH-CAM's gap was always wider than the measured one, by 0.7 eV on average. So this gap may be too wide, and levels may lie nearer one edge or both than is given.", "The remaining notes are on the crystal's structure and ground state.", "With spin–orbit coupling a gap in r²SCAN is usually too narrow, so it needn't be nearer the real one than the gap without."], "caution": "Some of these results are doubtful; see the notes after them.", "structure": {"cell": {"a": 10.543}, "sites": [["Bi", "16c", 0.0865, 0.0865, 0.0865], ["Ge", "12a", 0.375, 0, 0.25], ["O", "48e", 0.0383, 0.1238, 0.6804]], "relaxed_in": "r²SCAN", "starting_structure": "a measured one from the Crystallography Open Database"}, "values": {"host_band_gap_eV": 6.09, "stable_charges": [1, -1], "further_charges_may_be_stable": true, "transition_levels": [{"charges": "+1/-1", "above_valence_band_eV": 3.16, "below_conduction_band_eV": 2.93}]}, "ground_state": {"method": "r²SCAN", "program": "our DFT code", "energy_above_hull_meV_per_atom": 0, "magnetic_order": "none"}, "notes_on_the_results": {"notes": ["Charges from +1 to −1 were calculated, in a supercell of 76 atoms whose images lie 10.5 Å apart. There, at one k-point, VASP relaxed seven defect structures with PBEsol, and then, with r²SCAN, the best at each charge that the defect held. A relaxation stops, often at its first step in the second functional, once it is predicted to gain under 4 meV more in the first or 8 meV in the second, and that gain is counted. One that runs out of steps may have up to 50 meV left. The size correction (after Kumagai and Oba) uses a static permittivity of 15.5.", "VASP then ran DD-RSH-CAM on three of the defect's structures and on the perfect cell, with the atoms held. Those are the states that were stable in r²SCAN or might become so, and the hybrid hasn't tested any other charge. The valence-band top is the perfect cell's highest level, moved by r²SCAN's step from its k-point to the true top, and the gap of 6.1 eV is DD-RSH-CAM's by our DFT code. These values leave out spin–orbit coupling, which narrows the ground state's gap by 0.47 eV. DD-RSH-CAM's share of exact exchange falls from 100% at short range to 24% at long range, which is the inverse of the crystal's electronic permittivity, and is half way between at 0.4 Å.", "As the Fermi level rises through the gap, the defect's charge goes from +1 to −1. (+1/−1) lies 3.16 eV above the valence-band top and 2.93 eV below the conduction-band bottom. It takes more than one electron at once, but there the charge 0 lies 0.10 eV higher, so near that a negative U isn't shown.", "Counting from the valence-band top, the study from r²SCAN's energies, in HSE06's gap of 5.0 eV, has (+1/0) at 2.07 eV; (0/−1) at 2.16 eV. That puts (+1/0) 2.89 eV and (0/−1) 2.79 eV below HSE06's conduction-band bottom.", "At a charge of −1, it has 3 O at 1.99 Å, where Bi had 6 O at 2.18 to 2.61 Å, and lies 0.3 Å off the site. At a charge of +1, it has 4 O at 1.78 to 1.84 Å, where Bi had 6 O at 2.18 to 2.61 Å, and lies 0.7 Å off the site, and one O atom has moved 0.8 Å towards the defect's site.", "At a charge of 0, DD-RSH-CAM leaves a force of 1.6 eV/Å, net of any in the perfect cell, on an atom of a localised state that misses being stable by 0.10 eV, so that state might gain up to some tenths of an eV by relaxing.", "Places off the site weren't searched at a charge of −1, and so small an ion may lie lower at one. Only the nearest neighbours are listed, so longer bonds may be left out.", "The remaining notes are on the crystal's structure and ground state.", "The ground state's band edges weren't searched for again with spin–orbit coupling, so its gap with that may be too wide.", "Without spin–orbit coupling, a wide gap in r²SCAN of an oxide of Bi is typically within about 10% of the measured edge of absorption."]}, "run_times": {"this_property": ["Our DFT code, r²SCAN DFPT permittivity and Born charges with their ground state (38 atoms, 3×3×3 k-mesh): 87 s on 16 vCPUs (AMD EPYC).", "Our DFT code, RPA@r²SCAN dielectric matrix at one q-point with its ground state (38 atoms, 1 k-point, 2,444 empty bands, 100 eV screening cutoff): 54 s on 16 vCPUs (AMD EPYC).", "Our DFT code, DD-RSH-CAM single point (38 atoms, 2×2×2 k-mesh): 47 s on 16 vCPUs (AMD EPYC).", "Our DFT code, DD-RSH-CAM's screened stand-in single point with band energies (38 atoms, 2×2×2 k-mesh, bands at 2 k-points): 94 s on 16 vCPUs (AMD EPYC).", "Our DFT code, HSE06 single point with band energies (38 atoms, 2×2×2 k-mesh, bands at 2 k-points): 2.6 min on 16 vCPUs (Intel Xeon).", "Our DFT code, r²SCAN single point with band energies (38 atoms, 32 k-points, bands at 4 k-points): 48 s on 4 vCPUs (Intel Xeon).", "Our DFT code, r²SCAN DFPT Γ-point phonons, permittivity and Born charges with their ground state (38 atoms, 3×3×3 k-mesh): 12 min on 16 vCPUs (Intel Xeon).", "pydefect, finite-size charge corrections, 8 runs: 2 to 3 s each on 4 vCPUs (Intel Xeon), summing to 17 s.", "Its runs, timed or not, include those on the perfect crystal, and the semilocal search for the defect's structures."]}}